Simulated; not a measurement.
{"formula": "Cu5O2(PO4)2", "space_group": "P-1", "property": "surface energy and band edges", "of": {"face": "(1 1 1)", "terminations": ["O, with O at 0.39 Å and CuO at 0.55 Å beneath it as cut", "Cu, with O at 0.56 Å beneath it as cut"]}, "method": {"name": "r²SCAN on a slab", "program": "dft"}, "notes": ["The slab's two sides differ, so its energy and stress are their means, and any pair of numbers is in the order of the terminations.", "The slab is bare and stoichiometric. A learned potential (PET-OMat) chose its cut.", "The remaining notes are on the crystal's structure and ground state.", "r²SCAN can choose the wrong magnetic order, or give one to a crystal that really has none."], "caution": "Some of these results are doubtful; see the notes after them.", "structure": {"cell": {"a": 5.244, "b": 5.263, "c": 7.627, "alpha": 82.74, "beta": 89.67, "gamma": 68.25}, "sites": [["Cu", "1a", 0, 0, 0], ["Cu", "2i", 0.1181, 0.7497, 0.638], ["Cu", "2i", 0.2846, 0.3824, 0.0544], ["P", "2i", 0.4505, 0.844, 0.2893], ["O", "2i", 0.0474, 0.6829, 0.8847], ["O", "2i", 0.189, 0.8993, 0.3988], ["O", "2i", 0.3034, 0.3766, 0.6111], ["O", "2i", 0.378, 0.7523, 0.1129], ["O", "2i", 0.4927, 0.8902, 0.7601]], "relaxed_in": "r²SCAN", "starting_structure": "a measured one from the Crystallography Open Database", "slab": {"atoms": 170, "thickness_A": 19.5, "surface_cell": {"a": 5.89, "b": 16.94, "gamma": 84.5}}}, "values": {"mean_surface_energy_J_per_m2": null, "ionisation_energy_eV": null, "electron_affinity_eV": null}, "ground_state": {"method": "r²SCAN", "program": "dft", "energy_above_hull_meV_per_atom": 6, "magnetic_order": "antiferromagnetic"}, "notes_on_the_results": {"notes": ["As cut, the slab has an electric field inside, from a polar cut or from charge that passes between its sides, and it wasn't relaxed. Another termination of this face needn't have one. Such a field tilts a slab's levels, and makes its energy depend on its thickness. So its figures are unreliable, and none is given as a value.", "The cut breaks 8.0 Cu–O (1.92 to 2.27 Å) bonds per nm², besides 4.0 Cu–O (2.56 Å) contacts, for the two new faces together.", "The remaining notes are on the crystal's structure and ground state.", "Without a U, the gap in r²SCAN of a compound with moments on an open d shell can be several times too narrow."], "on_the_method": {"known_error": "None applies, since it gives no value."}}, "run_times": {"this_property": ["The learned potential PET-OMat, first guess at the structure, which DFT may not use (34 atoms): 10 s on 4 vCPUs (Intel Xeon).", "The learned potential PET-OMat, screening and relaxations of candidate slabs, 5 runs: from 10 s (at most 96 atoms) to 24 min (at most 200 atoms, 14 faces) on 16 vCPUs (AMD EPYC), summing to 31 min.", "r²SCAN relaxation in a fixed cell, 8 runs (spin-polarised, cell with vacuum): from 50 s (34 atoms, 16 k-points, 4 steps) to 13 min (170 atoms, 8 k-points, 6 steps) on 16 vCPUs (AMD EPYC), summing to 53 min.", "r²SCAN relaxation in a fixed cell (170 atoms, 21 k-points, spin-polarised, cell with vacuum, 7 steps): 19 min on 32 vCPUs (AMD EPYC).", "r²SCAN single point, 17 runs (spin-polarised): from 19 s (34 atoms, 80 k-points) to 9.4 min (170 atoms, 10 k-points, cell with vacuum) on 16 vCPUs (AMD EPYC), summing to 53 min.", "r²SCAN single point, 3 runs (40 k-points, spin-polarised, cell with vacuum): from 8.3 min (102 atoms) to 30 min (170 atoms) on 32 vCPUs, summing to 55 min.", "r²SCAN single point with band energies, 4 runs (spin-polarised): from 14 s (34 atoms, 24 k-points, bands at 1 k-point) to 21 min (170 atoms, 10 k-points, bands at 22 k-points, cell with vacuum) on 16 vCPUs (AMD EPYC), summing to 47 min.", "r²SCAN single point with band energies (170 atoms, 40 k-points, bands at 22 k-points, spin-polarised, cell with vacuum): 22 min on 32 vCPUs (Intel Xeon).", "HSE06 single point with band energies (34 atoms, 24 k-points, bands at 5 k-points, spin-polarised): 2.6 min on 16 vCPUs (AMD EPYC).", "HSE06 single point (34 atoms, 16 k-points, spin-polarised, cell with vacuum): 38 min on 16 vCPUs (AMD EPYC).", "HSE06 single point, with its SCF unconverged (102 atoms, 8 k-points, spin-polarised, cell with vacuum): 44 min on 32 vCPUs (Intel Xeon).", "HSE06 single point, out of memory (102 atoms, 8 k-points, spin-polarised, cell with vacuum): 67 s on 16 vCPUs (AMD EPYC).", "HSE06 single point, 2 runs (102 atoms, 6 k-points, spin-polarised, cell with vacuum): 22 min each on 16 vCPUs (AMD EPYC).", "Together these used 147 vCPU-hours.", "These runs were for 5 cuts of its faces together."]}}